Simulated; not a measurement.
{"title": "HCOOH breaking the Si–O back bond of (*O)₃SiF, on amorphous SiO₂ with 4.1 OH per nm², at site 1", "sort": "cleavage of a back bond", "process": "chemical etching, by neutral molecules or atoms in a vacuum, with no ions, light or solvent", "equation": "(*O)₃SiF + HCOOH(g) → (*O)₂SiF(OCHO) + *OH", "notation": "A star marks an atom that is bound to the rest of the solid, a dot a dangling bond, and (g) one molecule or atom in the gas.", "surface": "amorphous SiO₂ with 4.1 OH per nm². On the reacting Si atom, F took the place of OH. The values are those of this slab's site 1 alone, and a glass's other sites can differ widely, even with the same formula.", "molecules": ["HCOOH, formic acid"], "series": [{"series": "A molecule breaks one of a surface atom's bonds (the proton's relay: none; the surface: amorphous SiO₂ with 4.1 OH per nm²; the site: 1; the bond: to *O (a back bond); the atom's end groups: F; the atom's bonds to the solid: 3)", "what_changes": "the etchant", "here": "HCOOH"}, {"series": "A molecule breaks one of a surface atom's bonds (the etchant: HCOOH; the proton's relay: none; the surface: amorphous SiO₂ with 4.1 OH per nm²; the site: 1; the bond: to *O (a back bond); the atom's bonds to the solid: 3)", "what_changes": "the atom's end groups", "here": "F"}, {"series": "A molecule breaks one of a surface atom's bonds (the etchant: HCOOH; the proton's relay: none; the atom's end groups: F; the atom's bonds to the solid: 3; the kind of bond: one to the solid)", "what_changes": "the surface and its site", "here": "amorphous SiO₂ with 4.1 OH per nm²; site 1; (*O)₃SiF; bond to *O (a back bond)"}, {"series": "A molecule breaks one of a surface atom's bonds (the etchant: HCOOH; the proton's relay: none; the surface: amorphous SiO₂ with 4.1 OH per nm²; the site: 1; the atom's end groups at first: F; the kind of bond: one to the solid; the earlier steps' gas: HF)", "what_changes": "the number of earlier steps on that atom", "here": "0, (*O)₃SiF, bond to *O (a back bond)"}], "method": {"slab": "The slab was cut from a glass that the learned potential PET-MAD-S 1.6 quenched from the melt, and that r²SCAN+rVV10 relaxed to zero stress. Its lower part is held, and the cut bonds there are capped with H or OH. That potential chose which silanols to condense, and annealed the top, and r²SCAN+rVV10 then chose among several forms. For this record DFT relaxed all but the 34 held atoms of the slab's 100 (Si₂₉H₁₁O₅₉F), in a periodic cell of 12.05 by 12.04 Å at 91° (1.45 nm²) that is 25 Å high. The cell's sides and the held atoms' places were set beforehand, with our DFT code, another plane-wave PAW code.", "dft": "Plane-wave PAW DFT in VASP 6.6.1, with a cutoff of 500 eV, the Γ point alone, Gaussian smearing of 0.01 eV and a dipole correction. Each gas is one molecule in a box, at the same cutoff. The PAW datasets are VASP's C_GW_new, F_GW_new, H_GW, O_GW_new and Si, whose projectors are applied in real space on slabs. Structures were converged on r²SCAN+rVV10's own forces, to 0.03 eV/Å unless a doubt says otherwise, by our optimiser, in which a learned potential only chooses the next point. A few later relaxations took BFGS steps instead. Each energy is then a single point from a fresh start, with its total moment held at a whole number. Where a closed shell on a slab had orbitals that polarise easily, or a narrow gap, a start with opposed moments was tried too, and a triplet if that won, if the gap was narrow or, in r²SCAN+rVV10, if one atom had filled and empty levels close together. A molecule with a small gap was tried at other total moments. Other methods began from r²SCAN+rVV10's moments, and on a slab kept an open shell's total. The lowest state is given, and that search can miss a lower one. The values in HSE06-D3(BJ), rev-vdW-DF2 and RPBE are such single points on r²SCAN+rVV10's structures, and not those methods' own minima or saddles. RPBE has no dispersion term, so can put a state that dispersion binds, as it does a large adsorbed molecule, far too high. Short launches in RPBE start each run, seed its spins, and print the charges of r²SCAN+rVV10's orbitals, which they then hold still. Their energies and forces, of which VASP can warn, aren't used. HSE06's exact exchange is on VASP's coarser grid (PRECFOCK = Fast), which by an estimate puts about 1% of such cases off by 0.02 to 0.05 eV, or over 10% of a small value.", "search": "Paths were searched with the potential PET-MAD (PET-MAD-S 1.6, learned from r²SCAN without spin), with D3(BJ) added. From 3 choices of reacting atoms it relaxed 205 poses with the bonds half made, tried to climb from 27 of them to saddles, and drove the bonds from 16 other starts, and found 37 paths, repeats included. 8 of the lowest paths were then tried in DFT. The record gives one that runs downhill from the gas if there is one, and otherwise the lowest, preferring those without side reactions. Each saddle has a negative curvature in DFT, and was followed down on both sides. A lower path, or another reaction altogether, may exist. Any barrier between the gas and the path's start wasn't searched for in DFT. Beside those counts, a second search from 40 new starts, with another learned potential, offered DFT two further paths. The lowest product was also sought by a second search, from new starts. DFT also relaxed another form of the surface before the step, which another step's search on this surface had reached.", "clusters": "A value “on a cluster” is the slab's in HSE06-D3(BJ), plus the named method's less HSE06-D3(BJ)'s on CH7FO5Si2, which is cut from each structure around the reacting atoms, with H on its 5 cut bonds. A gas is its own cluster. Those runs are PySCF's, all-electron and scalar-relativistic (X2C), with density fitting and no counterpoise correction. The functionals are in x2c-TZVPPall with added diffuse functions, and the VV10 and rVV10 terms are evaluated on densities that were converged without them. CCSD(T) is on restricted Hartree–Fock orbitals in x2c-TZVPPall, with a frozen core, and without the empty natural orbitals that MP2 and HSE06 hardly fill. MP2 adds those orbitals and the step to x2c-QZVPPall with diffuse functions, without extrapolating. Whatever the cluster leaves out, such as most of a molecule's binding by dispersion, stays the hybrid's. As a test of the cut, the change from r²SCAN+rVV10 to HSE06-D3(BJ) in the barrier differs by 0.04 eV between cluster and slab, or 3% of that value. In six steps of deposition, ωB97M-V's values on a cluster lay a mean 0.07 eV (6%) from its values on the whole slab in our DFT code, mostly binding more, and 0.19 eV (25%) for one adsorption.", "zero_point_terms": "They are harmonic, from the vibrations of 11 atoms at and around the reacting bonds, with all the others held. DFT's are from central differences of 0.03 Å, which soften the turning of an X–H, so that a free H₂'s or HF's reads up to about 200i cm⁻¹. "}, "known_errors": ["Where 17 saddles from the same search were set against experiments, mostly for small molecules on silicon and metals, r²SCAN+rVV10's energy from the gas was off by 0.38 eV on average (70% of their mean size), and too low in 16. Against seven measured activation energies of eliminations from silanes, halodisilanes and germanes in the gas, r²SCAN+rVV10 with zero-point terms was off by 0.18 eV on average (8%), and missed our mark on the changes between like reactions (0.28 eV off, or about 100% of their mean size). On those molecules ωB97M-V (7%) and CCSD(T) (5%) met our marks. The highest step of one atom's removal didn't predict the measured activation energies of eight whole etches of Si and SiO₂, and missed our mark. Three of those, all by halogens or their atoms, had a stage for which no path to a stable product was found, and the other five were off by 0.8 eV on average (about 80%). These checks, and any counts of repeated searches, are from calculations in our DFT code, another code. The quickest 26 of 28 steps that were searched afresh in both codes had the same sort of outcome, though in one a search found only a part of the path. Their r²SCAN+rVV10 barriers and other energies differed by a mean 0.018 eV (under 2%), and by at most 0.05 eV but for two reaction energies (0.13 and 0.28 eV), whose searches probably found different products. The other 2 weren't compared.", "In a random 44 steps with a whole barrier, a harder search from another seed moved that by a mean 0.04 eV (3%), and lowered no highest saddle by over 0.05 eV, but in two it found only a barrier 0.3 or 0.5 eV (5 or 48%) higher. Of eight with a partial or stray path, it lowered one by 1.05 eV (75% of those barriers' mean). Of 11 with no barrier, it gave a saddle in one. ", "Energies are electronic ones, extrapolated to no smearing, with no zero-point, thermal or entropy terms and no spin–orbit coupling. They hold for this slab and coverage, and the slab's size wasn't varied for this case."], "doubts": ["This is one patch of 1.5 nm² of one glass, whose sites differ from each other and from other patches'. It has strained small rings, and hollows about 5 Å deep."], "reacting_bonds": {"mechanism_searched": "The reacting Si atom gains OCHO, and the O atom from which it parts gains H.", "site_and_mechanism": "directly", "bonds_to_form": ["Si74–O103", "O63–H104"], "bonds_to_break": ["O101–H104", "Si74–O63"]}, "outcome": "One saddle was found on the path.", "values": [{"quantity": "barrier", "definition": "The energy of the saddle less that of the adsorbed complex. The path itself starts 0.37 eV above the latter, and no barrier between those two was calculated.", "eV": {"r²SCAN+rVV10": 1.15, "CCSD(T) on a cluster": 1.36, "HSE06-D3(BJ)": 1.28, "rev-vdW-DF2": 1.12, "RPBE": 1.24, "ωB97M-V on a cluster": 1.27}, "agreement": "The slab's 3 methods with dispersion span 0.16 eV, or 14% of r²SCAN+rVV10's value.", "zero_point_term_to_add_eV": {"r²SCAN+rVV10": -0.05}}, {"quantity": "saddle's energy from the gas", "definition": "The energy of the saddle less that of the reactants apart. It's negative where the saddle lies below the gas's level.", "eV": {"CCSD(T) on a cluster": 0.55, "HSE06-D3(BJ)": 0.46, "rev-vdW-DF2": 0.36, "RPBE": 1.2, "ωB97M-V on a cluster": 0.47}, "zero_point_term_to_add_eV": {"r²SCAN+rVV10": 0.01}}, {"quantity": "reverse barrier", "definition": "The energy of the saddle less that of the path's end.", "eV": {"r²SCAN+rVV10": 1.21, "CCSD(T) on a cluster": 1.4, "HSE06-D3(BJ)": 1.31, "rev-vdW-DF2": 1.18, "RPBE": 1.68, "ωB97M-V on a cluster": 1.33}, "agreement": "The slab's 3 methods with dispersion span 0.13 eV, or 11% of r²SCAN+rVV10's value.", "zero_point_term_to_add_eV": {"r²SCAN+rVV10": 0.0}}, {"quantity": "adsorption energy", "definition": "The energy of the adsorbed complex less that of the reactants apart. It's negative where the gas binds, before it reacts. Only places near the reacting sites were searched.", "eV": {"r²SCAN+rVV10": -0.85, "CCSD(T) on a cluster": -0.81, "HSE06-D3(BJ)": -0.82, "rev-vdW-DF2": -0.76, "RPBE": -0.05, "ωB97M-V on a cluster": -0.8}, "agreement": "The slab's 3 methods with dispersion agree on the sign, and span 0.09 eV, or 11% of r²SCAN+rVV10's value. RPBE, without dispersion, has the same sign as r²SCAN+rVV10.", "zero_point_term_to_add_eV": {"r²SCAN+rVV10": 0.05}}, {"quantity": "reaction energy"}, {"quantity": "reaction energy to the lowest product found"}, {"quantity": "reaction energy, from a lower form of the surface"}], "rate_constants": {"about": "log₁₀ of rates in s⁻¹ over one saddle at one site, by harmonic transition-state theory. Each takes its method's energies, and r²SCAN+rVV10's quantum vibrations of the atoms that the zero-point terms cover, with those under 50 cm⁻¹ raised to that. The spread is that of the methods with dispersion. It isn't the whole error, since tunnelling, other paths, anharmonic motion and the other atoms' entropy are left out. None is given where a barrier is too low for the theory, or from a molecule that the method binds by under 3kT. They haven't been checked against measurements, and aren't rates of growth or etching.", "tables": [{"of": "From the gas over the saddle. It's for a free site and an ideal gas at 1 Torr, and holds while adsorbed molecules mostly desorb again. None is given where they would mostly fill the site.", "rates": [{"celsius": 250, "log10_per_second": {"r²SCAN+rVV10": -2.8, "CCSD(T) on a cluster": -5.2, "HSE06-D3(BJ)": -4.3, "rev-vdW-DF2": -3.4, "RPBE": -11.4, "ωB97M-V on a cluster": -4.4}, "spread_in_decades": 2.4}, {"celsius": 600, "log10_per_second": {"r²SCAN+rVV10": -1.5, "CCSD(T) on a cluster": -2.9, "HSE06-D3(BJ)": -2.3, "rev-vdW-DF2": -1.8, "RPBE": -6.6, "ωB97M-V on a cluster": -2.4}, "spread_in_decades": 1.4}]}, {"of": "From the adsorbed complex over the saddle. The molecule can desorb instead, so this doesn't rank gases by how readily they react.", "rates": [{"celsius": 25, "log10_per_second": {"r²SCAN+rVV10": -6.9, "CCSD(T) on a cluster": -10.2, "HSE06-D3(BJ)": -9.0, "rev-vdW-DF2": -6.3, "RPBE": null, "ωB97M-V on a cluster": -8.7}, "spread_in_decades": 3.9}, {"celsius": 250, "log10_per_second": {"r²SCAN+rVV10": 1.1, "CCSD(T) on a cluster": -0.9, "HSE06-D3(BJ)": -0.1, "rev-vdW-DF2": 1.4, "RPBE": null, "ωB97M-V on a cluster": 0.0}, "spread_in_decades": 2.3}, {"celsius": 600, "log10_per_second": {"r²SCAN+rVV10": 5.3, "CCSD(T) on a cluster": 4.1, "HSE06-D3(BJ)": 4.5, "rev-vdW-DF2": 5.5, "RPBE": null, "ωB97M-V on a cluster": 4.6}, "spread_in_decades": 1.4}]}, {"of": "Backwards from the path's end over the saddle.", "rates": [{"celsius": 25, "log10_per_second": {"r²SCAN+rVV10": -8.9, "CCSD(T) on a cluster": -12.2, "HSE06-D3(BJ)": -10.7, "rev-vdW-DF2": -8.4, "RPBE": -16.9, "ωB97M-V on a cluster": -10.9}, "spread_in_decades": 3.8}, {"celsius": 250, "log10_per_second": {"r²SCAN+rVV10": -0.3, "CCSD(T) on a cluster": -2.2, "HSE06-D3(BJ)": -1.3, "rev-vdW-DF2": 0.0, "RPBE": -4.9, "ωB97M-V on a cluster": -1.5}, "spread_in_decades": 2.2}, {"celsius": 600, "log10_per_second": {"r²SCAN+rVV10": 4.1, "CCSD(T) on a cluster": 3.0, "HSE06-D3(BJ)": 3.6, "rev-vdW-DF2": 4.3, "RPBE": 1.4, "ωB97M-V on a cluster": 3.5}, "spread_in_decades": 1.3}]}]}, "notes": ["The search met a form of the surface 0.14 eV below the one that it began from, and energies count from the lower. A state that doesn't share that form may be too high by about as much."], "states": {"about": "All of these are r²SCAN+rVV10's, unless a key names another method. An atom's number is its place in the cell, and a bonded neighbour is any atom within about 1.3 times the sum of the covalent radii, which at a saddle can be a mere contact. Energies count from the surface before the step, with any arriving gas far away. An imaginary wavenumber is from DFT's curvature along a direction that the optimiser's model gave, so its size is roughly a lower limit. Stiff vibrations are the harmonic ones above 1300 cm⁻¹, of the atoms around the reacting bonds alone. A slab's gap and edges are those of the whole thin slab at its k-points, surface states and underside included, so they aren't the material's own. Where a molecule has no bound empty level, its LUMO is a state of its box. The dipole is the whole cell's, and is positive where its positive end is on top. Bader's charges are from VASP's smooth valence density, in basins that critic2 found, and in tests lay up to 0.23 e from those of our DFT code (about 6% of Si's, and 10% of H's). ", "in_order": [{"state": "the surface before the step", "is": "a minimum", "lengths_Å": {"Si74–O63": 1.63}, "bonded_neighbours_Å": {"O63": "Si48 1.63, Si74 1.63", "Si74": "F100 1.59, O77 1.60, O78 1.61, O63 1.63"}, "bader_charges_e": {"O63": -1.62, "Si74": 3.26}, "gap_eV": {"r²SCAN+rVV10": 6.43, "HSE06-D3(BJ)": 7.55}, "band_edges_from_the_vacuum_eV": {"r²SCAN+rVV10": {"highest_filled": -8.43, "lowest_empty": -2.01}, "HSE06-D3(BJ)": {"highest_filled": -9.38, "lowest_empty": -1.84}}, "dipole_e_Å": -0.57, "angles_deg": {"Si74–O63–Si48": 124}}, {"state": "the arriving gas", "is": "a molecule of CH₂O₂", "lengths_Å": {"O101–H104": 0.97}, "stiff_vibrations_per_cm": [1392, 1813, 3029, 3675], "bonded_neighbours_Å": {"O101": "H104 0.97, C102 1.34", "O103": "C102 1.20", "H104": "O101 0.97"}, "bader_charges_e": {"O101": -1.19, "O103": -1.2, "H104": 0.64}, "homo_lumo_gap_eV": {"r²SCAN+rVV10": 6.05, "HSE06-D3(BJ)": 7.46}}, {"state": "the adsorbed complex", "is": "a minimum off the path, the lowest that was found with the gas whole, which may lie at another site", "energy_eV": -0.85, "lengths_Å": {"O101–H104": 0.99, "H104–O63": 1.79, "O103–H95": 1.92}, "stiff_vibrations_per_cm": [1376, 1419, 1730, 3102, 3378], "bonded_neighbours_Å": {"O63": "Si48 1.65, Si74 1.65", "H95": "O94 0.97", "O101": "H104 0.99, C102 1.32", "O103": "C102 1.22", "H104": "O101 0.99"}, "bader_charges_e": {"O63": -1.62, "H95": 0.68, "O101": -1.23, "O103": -1.24, "H104": 0.69, "sum over the atoms from the gas": -0.01}, "gap_eV": {"r²SCAN+rVV10": 6.03, "HSE06-D3(BJ)": 7.15}, "dipole_e_Å": -0.61}, {"state": "the path's start", "is": "a minimum", "energy_eV": -0.48, "lengths_Å": {"Si74–O103": 3.67, "O63–H104": 1.93, "O101–H104": 0.98, "Si74–O63": 1.66}}, {"state": "the saddle", "is": "a saddle", "lengths_Å": {"Si74–O103": 1.72, "O63–H104": 1.05, "O101–H104": 1.4, "Si74–O63": 2.1}, "angles_deg": {"O63–Si74–O103": 82, "O101–H104–O63": 158, "Si74–O63–H104": 105}, "stiff_vibrations_per_cm": [1310, 1397, 1400, 1642, 2253, 3099], "bonded_neighbours_Å": {"O63": "H104 1.05, Si48 1.63, Si74 2.10", "Si74": "O77 1.62, O78 1.64, O103 1.72, O63 2.10, F100 1.62", "O101": "C102 1.23", "O103": "C102 1.30, Si74 1.72", "H104": "O63 1.05"}, "bader_charges_e": {"O63": -1.54, "Si74": 3.25, "O101": -1.19, "O103": -1.36, "H104": 0.68, "sum over the atoms from the gas": -0.07}, "gap_eV": {"r²SCAN+rVV10": 6.24, "HSE06-D3(BJ)": 7.45}, "dipole_e_Å": -0.62}, {"state": "the path's end", "is": "a minimum", "energy_eV": -0.9, "lengths_Å": {"Si74–O103": 1.64, "O63–H104": 0.97, "O101–H104": 2.02, "Si74–O63": 4.01}, "stiff_vibrations_per_cm": [1395, 1772, 3075, 3682], "bonded_neighbours_Å": {"O63": "H104 0.97, Si48 1.62", "Si74": "F100 1.57, O78 1.60, O77 1.61, O103 1.64", "O101": "C102 1.20", "O103": "C102 1.35, Si74 1.64", "H104": "O63 0.97"}, "bader_charges_e": {"O63": -1.47, "Si74": 3.26, "O101": -1.19, "O103": -1.4, "H104": 0.69, "sum over the atoms from the gas": -0.13}, "gap_eV": {"r²SCAN+rVV10": 5.89, "HSE06-D3(BJ)": 7.1}, "dipole_e_Å": -0.46}]}, "structures": {"about": "Positions in Å of the reacting groups and the atoms that hold them, with the vacuum along +z. The minima and saddles are r²SCAN+rVV10's. The slab is periodic in its plane, so two bonded atoms may be printed a cell apart.", "the path's start": "Si48 7.61 2.42 11.98; O63 7.05 2.80 13.47; Si74 7.35 1.90 14.83; O77 6.22 0.78 14.93; O78 8.77 1.15 14.86; F100 7.17 2.88 16.04; O101 5.11 4.74 14.32; C102 4.02 4.02 14.67; O103 3.85 2.88 14.36; H104 5.70 4.14 13.82; H105 3.34 4.63 15.27", "the saddle": "Si48 7.61 2.40 11.97; O63 6.93 2.71 13.42; Si74 7.37 1.85 15.29; O77 6.19 0.76 15.11; O78 8.66 1.21 14.48; F100 8.04 1.68 16.75; O101 5.12 4.04 14.31; C102 5.53 3.95 15.46; O103 6.53 3.22 15.87; H104 6.08 3.31 13.59; H105 5.05 4.51 16.27", "the path's end": "Si48 7.53 2.54 11.99; O63 6.95 3.24 13.33; Si74 8.04 0.59 16.15; O77 6.96 0.30 14.99; O78 9.53 0.32 15.66; F100 7.75 -0.32 17.39; O101 5.97 2.95 15.91; C102 6.91 3.02 16.64; O103 7.93 2.14 16.69; H104 6.28 2.85 13.92; H105 7.08 3.83 17.36"}, "run_times": ["search for the lowest product with the learned potential PET-MAD and D3(BJ) (105 atoms): 523 s on 16 vCPUs (Intel Xeon).", "search for the step's paths with the learned potential PET-MAD and D3(BJ) (105 atoms): 3,502 s on 16 vCPUs (AMD EPYC).", "starts for a second search with the learned potential PET-MAD and D3(BJ) (105 atoms): 631 s on 8 vCPUs (AMD EPYC).", "searches for saddles and their ends with a learned potential, and not DFT (105 atoms): 68 s on one shared H100.", "single points on a second search's paths with the learned potential PET-MAD and D3(BJ) (105 atoms): 128 s on 4 vCPUs (AMD EPYC).", "first guesses at the step's saddles with the learned potential PET-MAD and D3(BJ) (105 atoms): 489 s on 16 vCPUs (AMD EPYC).", "relaxations with a learned potential, and not DFT (105 atoms): 70 s on one shared H100.", "checks of the proposed structures with the learned potential PET-MAD and D3(BJ) (105 atoms): 29 s on 8 vCPUs (AMD EPYC).", "single points of a molecule or a capped cluster in HSE06-D3(BJ), ωB97M-V, r²SCAN+rVV10, in a triple-zeta basis, in PySCF, 5 runs (5 to 16 atoms): 19 to 147 s each on 8 vCPUs (AMD EPYC).", "CCSD(T) of a molecule or a capped cluster in a triple-zeta basis, with MP2 in a quadruple-zeta one, in PySCF, 2 runs (5 to 11 atoms): 14 to 136 s each on 8 vCPUs (AMD EPYC).", "CCSD(T) of a molecule or a capped cluster in a triple-zeta basis, with MP2 in a quadruple-zeta one, in PySCF, 3 runs (16 atoms): 490 to 646 s each on 16 vCPUs (AMD EPYC, Intel Xeon)."]}